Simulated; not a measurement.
{"formula": "CaCuScTeS2", "space_group": "Cmcm", "property": "orbital make-up of the electronic states", "method": {"name": "r²SCAN, with Löwdin's projections of the states", "program": "our DFT code", "known_error": "In our tests on 61 crystals, our DFT code and VASP agreed within 0.05 eV on a centre and 1 point on a share nine times in ten, but another choice of orbitals often changes a share by 10 to 60% of itself, and typically moves a centre by 0.1 eV, or by 0.3 for an early metal's d and 0.7 for a metal's p."}, "notes": ["Our DFT code projects the states on free atoms' orbitals, made orthogonal by Löwdin's method, and our own script averages over energy, so counts and shares are approximate.", "A shell's centre is the mean energy of the middle 80% of its filled states, over all its element's atoms, and its marks are the means around their 10% and 90% points. Its count includes its share of the bonds, so a formally empty shell has one too.", "Energies are from the valence-band top, and states are counted down to −12 eV, or −17 for Sc 3d, Te 5s, Te 5p and S 3p. A shell may have gaps between its marks, so its centre is a mean and needn't be a level. Weight in a distant band can pull a mark far out, and the centre too.", "The shares of the highest filled and the lowest empty state are means over any states that are degenerate with them. Those within 0.3 eV can differ, since a flatter band nearby can outweigh that state.", "The rest of the states lies in shells that aren't named, such as most elements' outer s, or in no orbital, as between the atoms. Most metals' empty p shells aren't projected on, so their neighbours' counts and shares take in part of that weight.", "The empty d shell of Ca is projected on for the shares, and not for the counts.", "The d shells of Ca and Sc are wide enough to take in part of the neighbours' states, so their weight in the filled states can be too high.", "These states are calculated without spin–orbit coupling, which would split Te 5p.", "The remaining notes are on the crystal's structure and ground state.", "r²SCAN puts Cu's and Ag's filled d levels too high, so such a compound's gap is typically 0.6 to 1.1 eV too narrow, and can close."], "structure": {"cell": {"a": 3.835, "b": 13.493, "c": 10.493}, "sites": [["Ca", "4c", 0, 0.2046, 0.25], ["Cu", "4c", 0, 0.5184, 0.25], ["Sc", "4a", 0, 0, 0], ["Te", "4c", 0, 0.892, 0.25], ["S", "8f", 0, 0.3813, 0.5752]], "relaxed_in": "r²SCAN", "starting_structure": "a calculated one from the Open Quantum Materials Database"}, "values": {"filled_shells": {"Cu 3d": {"electrons_per_atom": 9.7, "centre_eV": -3.07, "lower_mark_eV": -4.5, "upper_mark_eV": -1.6}, "Sc 3d": {"electrons_per_atom": 1.7, "centre_eV": null, "lower_mark_eV": null, "upper_mark_eV": -1.5}, "Te 5s": {"electrons_per_atom": 1.8, "centre_eV": -11.75, "lower_mark_eV": -12.1, "upper_mark_eV": -9.4}, "Te 5p": {"electrons_per_atom": 4.9, "centre_eV": -3.21, "lower_mark_eV": -5.3, "upper_mark_eV": -1.1}, "S 3p": {"electrons_per_atom": 5.0, "centre_eV": -3.97, "lower_mark_eV": -5.4, "upper_mark_eV": -1.9}}, "shares_within_0.3_eV_of_the_valence_band_top_percent": {"Te 5p": 62, "Cu 3d": 18, "S 3p": 8, "Ca 3d": 5, "Sc 3d": 3, "the rest": 2}, "shares_within_0.3_eV_of_the_conduction_band_bottom_percent": {"Sc 3d": 68, "Ca 3d": 18, "S 3p": 4, "Cu 3d": 2, "Te 5p": 1, "the rest": 6}, "shares_of_the_highest_filled_state_percent": {"Te 5p": 69, "Cu 3d": 19, "S 3p": 6, "Ca 3d": 5, "the rest": 2}, "shares_of_the_lowest_empty_state_percent": {"Sc 3d": 63, "Ca 3d": 22, "Cu 3d": 4, "S 3p": 2, "Te 5p": 1, "the rest": 7}}, "ground_state": {"method": "r²SCAN", "program": "our DFT code", "energy_above_hull_meV_per_atom": 92, "magnetic_order": "none"}, "notes_on_the_results": {"notes": ["Part of Sc 3d lies far down, among the s bands, which pull its lower mark down to −9.2 eV, and can pull its centre too, which comes out at −3.59 eV, so neither is given as a value."]}, "run_times": {"this_property": ["Our DFT code, r²SCAN single point with density of states, 2 runs (12 atoms, 192 k-points, 1,350-point k-mesh for the density of states): 29 to 41 s each on 16 vCPUs (AMD EPYC).", "Of these, the runs added for the analysis of the shells (methods run: r²SCAN) used 7.7 vCPU-minutes.", "Of these, the runs added for the analysis of the band edges (methods run: r²SCAN) used 11 vCPU-minutes.", "A calculation may also rest on runs that weren't added for it."]}}